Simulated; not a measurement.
{"formula": "Cs3PuO4(OH)2·3H2O", "space_group": "C2/c", "property": "relaxed structure and formation energy", "method": {"name": "r²SCAN+U (U = 1 eV on Pu)", "program": "dft", "known_error": "On 18 oxides and halides of Np and Pu in our tests, each left out of the fit of its elements' energies, it missed measured formation enthalpies by 0.04 eV per atom on average, but, partly against estimated enthalpies, it put some halides 0.05 to 0.27 too low."}, "notes": ["The values with spin–orbit coupling rest on a further run, with no atom moved and the spins started along c. All the others leave it out.", "The hull is built from a list of measured and predicted phases of these elements, in the same method. Most of those were relaxed by a learned potential and then loosely by DFT, which in a few left the potential's cell as it was.", "The energies of the metals with a U, and of O₂, F₂ and Cl₂, each have a shift that is fitted to measured formation enthalpies.", "The density takes Pu's mass number as 244.", "The formation energy leaves out zero-point energy, which matters with so much hydrogen.", "A label such as Cs1 counts that element's sites, in the structure's order.", "The formation energy is relative to bcc Cs, Pu's fitted energy, O₂'s fitted energy and H₂ molecules.", "Our list of phases has no other structure of this formula, so none was compared.", "The moments on plutonium are the spins alone, without the orbital moment, which opposes the spin and is usually as large or larger. The real moments on plutonium, and their order, may be quite different, or they may vanish.", "Plutonium has no stable isotope, so this crystal is radioactive.", "The formation energy isn't corrected for spin–orbit coupling.", "In our tests on NpO₂ and PuO₂, the gap in r²SCAN+U was 0.9 to 1.4 eV too narrow (against the measured gaps in McCleskey et al., J. Appl. Phys. 113, 013515, 2013).", "With spin–orbit coupling a gap in r²SCAN+U is usually too narrow, so it needn't be nearer the real one than the gap without.", "r²SCAN+U can choose the wrong magnetic order, or give one to a crystal that really has none."], "caution": "Some of these results are doubtful; see the notes after them.", "structure": {"cell": {"a": 12.556, "b": 11.458, "c": 8.012, "beta": 92.01}, "sites": [["Cs", "4e", 0, 0.0643, 0.25], ["Cs", "8f", 0.1986, 0.4093, 0.4529], ["Pu", "4c", 0.25, 0.25, 0], ["O", "4e", 0, 0.5207, 0.25], ["O", "8f", 0.0717, 0.1831, 0.5827], ["O", "8f", 0.0779, 0.3423, -0.0063], ["O", "8f", 0.187, 0.1237, 0.8841], ["O", "8f", 0.2228, 0.1801, 0.2029], ["H", "8f", 0.0139, 0.2418, 0.5641], ["H", "8f", 0.0303, 0.426, 0.8383], ["H", "8f", 0.0593, 0.3843, 0.0932], ["H", "8f", 0.0973, 0.1872, 0.6985]], "relaxed_in": "r²SCAN+U (U = 1 eV on Pu)", "before_relaxation": {"source": "a measured one from the Crystallography Open Database", "space_group": "C2/c", "cell": {"a": 12.538, "b": 11.498, "c": 8.02, "beta": 91.39}, "sites": [["Cs", "4e", 0, 0.0666, 0.25], ["Cs", "8f", 0.198, 0.4107, 0.4512], ["Pu", "4c", 0.25, 0.25, 0], ["O", "4e", 0, 0.5278, 0.25], ["O", "8f", 0.0727, 0.1808, 0.5833], ["O", "8f", 0.0789, 0.3382, 0.0003], ["O", "8f", 0.1871, 0.121, 0.8899], ["O", "8f", 0.2268, 0.1809, 0.2068], ["H", "8f", 0.023, 0.231, 0.572], ["H", "8f", 0.026, 0.426, 0.821], ["H", "8f", 0.072, 0.382, 0.078], ["H", "8f", 0.09, 0.185, 0.685]]}}, "values": {"formation_energy_eV_per_atom": -1.623, "energy_above_hull_meV_per_atom": 0, "band_gap_eV": 2.64, "gap_is_direct": false, "least_direct_gap_eV": 2.74, "density_g_per_cm3": 4.58, "volume_Å3_per_atom": 13.71, "magnetic_order": "ferromagnetic", "kind_of_order_is_decided_in_this_method": false, "net_moment_μB_per_formula_unit": 1.0, "band_gap_with_spin_orbit_eV": 2.13, "dimensions_of_bonding": 3, "is_polar": false, "nearest_neighbours_Å": {"O–H": 0.97, "Pu–O": 1.85, "Cs–O": 3.07}, "neighbours": {"Cs1": "8 O at 3.10 to 3.34 Å [4 more O at 3.88 to 3.93 Å]", "Cs2": "11 O at 3.07 to 3.60 Å [1 more O at 4.00 Å]", "Pu": "6 O (2 at 1.85, 2 at 1.88 and 2 at 2.40 Å) [PuO₆ octahedron, uneven bonds]", "O1": "2 H at 1.00 Å (105° apart) and 4 Cs (2 at 3.19 and 2 at 3.60 Å, the nearest two 133° apart)", "O2": "2 H at 0.97 and 1.00 Å (109° apart) and 4 Cs at 3.09 to 3.28 Å", "O3": "1 H at 0.97 Å, 1 Pu at 2.40 Å and 2 Cs at 3.25 and 3.60 Å", "O4": "1 Pu at 1.88 Å and 3 Cs (1 at 3.11, 1 at 3.13 and 1 at 3.34 Å)", "O5": "1 Pu at 1.85 Å and 4 Cs at 3.07 to 3.50 Å", "H1 and H2": "1 O at 1.00 Å, facing 1 O at 1.67 to 1.68 Å (O–H···O 172 to 177°)", "H3": "1 O at 0.97 Å, facing 1 O at 2.15 Å (O–H···O 160°)", "H4": "1 O at 0.97 Å, facing 1 O at 1.97 Å (O–H···O 150°)"}, "shortest_distances_of_other_pairs_Å": {"Cs–Cs": 3.94, "Cs–Pu": 3.97}, "lowest_mixture_of_other_formulas": [{"formula": "Cs3PuO4(OH)2·H2O", "space_group": "P2_1/c", "share_of_atoms": 0.546, "formation_energy_eV_per_atom": -1.823, "structure_is_from": "the Materials Project"}, {"formula": "CsOH·3H2O", "space_group": "P2_1/c", "share_of_atoms": 0.403, "formation_energy_eV_per_atom": -1.239, "structure_is_from": "the Materials Project"}, {"formula": "PuO2", "space_group": "Fm-3m", "share_of_atoms": 0.034, "formation_energy_eV_per_atom": -3.613, "structure_is_from": "the Materials Project"}, {"formula": "O2", "share_of_atoms": 0.017}], "energy_above_that_mixture_meV_per_atom": -6}, "measured": ["Measured at an unlisted temperature: a = 12.538 Å, b = 11.498 Å, c = 8.020 Å and β = 91.39° (Grigoriev and Krot, Acta Crystallographica E, 2007; COD 2212782). The relaxed volume is 0.3% smaller. In the measured cell, the relaxed fractional coordinates put every atom but H within 0.09 Å of its measured place, and every H within 0.21 Å. A measured place of H is often rough, above all where it was found with X-rays, which hardly see H and put it too near the atom that it is bonded to.", "Measured: volume 13.76 Å³/atom (293 K, diffraction)."], "notes_on_the_results": {"notes": ["DFT reaches this structure both by itself and after a learned potential has taken the relaxation's first steps. No distortion of lower symmetry was looked for, except any that an order of spins or orbitals brings, so the crystal may be unstable against one.", "The lowest orders that were compared lie within 1 meV per magnetic atom of each other, so in this method the crystal would order only below about 10 K, if at all, unless other pairs of spins couple more strongly.", "The relaxed crystal is itself among the listed phases, one from the Materials Project, and the Materials Project or the COD lists a sample in its space group.", "The magnetic order is undecided, since the lowest states are too close to rank with confidence.", "Occupations of the f shells' natural orbitals, out of 1 for each spin, with U = 1 eV on Pu: Pu, majority 0.99, 0.60, 0.59, 0.27, 0.25, 0.21, 0.20 and minority 0.53, 0.50, 0.25, 0.21, 0.20, 0.19, 0.00. These 5f orbitals are found without spin–orbit coupling, which would mix them, so the real states are combinations of them.", "The electrons with a U may settle in several states, and this is the lowest that a search found in this cell.", "The band gap runs from the top of the valence bands at the zone-boundary point k = (0.5, 0.5, −0.5) in the minority spin to the bottom of the conduction bands at Γ in the other. The least direct gap within one spin lies at the zone-boundary point k = (0.5, 0.5, −0.5). Here k is in the reciprocal axes of the conventional cell."]}, "run_times": {"relaxation_and_ground_state": ["The learned potential PET-OMat, first guess at the structure, which DFT may not use (42 atoms): 13 s on 4 vCPUs (Intel Xeon).", "r²SCAN+U single point, 17 runs (spin-polarised): from 15 s (42 atoms, 12 k-points, light settings) to 4.7 min (42 atoms, 16 k-points) on 16 vCPUs, summing to 18 min.", "r²SCAN+U single point (42 atoms, 16 k-points, light settings): 32 s on 4 vCPUs (AMD EPYC).", "r²SCAN+U search for the lowest filling of the orbitals, 3 runs (42 atoms, spin-polarised, light settings): from 31 s (4 k-points) to 46 s (9 k-points) on 4 vCPUs (AMD EPYC), summing to 2.0 min.", "r²SCAN+U relaxation, 2 runs (42 atoms, spin-polarised, 10 steps): 3.2 min (18 k-points) and 4.7 min (16 k-points) on 16 vCPUs (AMD EPYC).", "r²SCAN+U single point with band energies, 3 runs (42 atoms, spin-polarised): from 46 s (18 k-points, bands at 13 k-points) to 1.7 min (80 k-points, bands at 48 k-points) on 16 vCPUs (AMD EPYC), summing to 4.0 min.", "r²SCAN+U+SOC single point with band energies, 2 runs (42 atoms, 18 k-points): 6.0 min (bands at 13 k-points) and 35 min (with a search for the band edges over many further k-points) on 16 vCPUs (AMD EPYC).", "Together these used 19 vCPU-hours."]}}